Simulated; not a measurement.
{"formula": "WBr2Cl2", "space_group": "C2/m", "property": "magnetic ordering temperature, exchange couplings and magnons", "method": {"name": "r²SCAN+U+rVV10 (U = 3 eV on W) fit to collinear orders' energies, with a classical Monte Carlo", "program": "The DFT code and UppASD 6.0.2", "known_error": "On oxides and fluorides with a U it was mostly too low, and came within a quarter of the measured ordering temperature for 7 of 9 in our first test but only 1 of 11 in a second, where it gave 0.1 to 2 times the measured one, and it was far too high for a ferromagnetic iodide."}, "notes": ["These values belong to the calculated collinear order, which may well not be the real one, and another order would have others.", "The couplings are from the energies of collinear orders, with the relaxed crystal held. 14 runs were made, in cells of up to 20 atoms. The k-meshes have 18 to 36 points.", "The model leaves out anisotropy, which can hold a collinear order against a small gain.", "The Curie–Weiss temperature is much rougher than an ordering temperature, and can have the wrong sign where couplings compete.", "A coupling's neighbours are the number of such pairs that an atom of its first site has, on average.", "With the same couplings, quantum spins S would have mean-field and Curie–Weiss temperatures (S + 1)/S times as large as these classical ones.", "With a U the couplings and magnons may still be too strong. Classical spins order too low, which can hide that in the temperature.", "The values leave out spin–orbit coupling.", "The remaining notes are on the crystal's structure and ground state.", "The magnetic orders were compared without spin–orbit coupling, which is strong on W, and can change which is lowest.", "r²SCAN+U+rVV10 can choose the wrong magnetic order, or give one to a crystal that really has none.", "With a U, an order of the d orbitals can distort a crystal far more than it really does."], "caution": "Some of these results are doubtful; see the notes after them.", "values": {"neel_temperature_K": null, "mean_field_temperature_K": null, "curie_weiss_temperature_K": -94, "model_keeps_the_order": false, "magnon_bandwidth_meV": null, "mean_spins_with_what_they_induce_μB": {"W": 2.0}, "chief_couplings": [{"pair": "W–W", "distance_Å": 3.71, "neighbours": 2, "spins": "opposed", "J_meV": -11.4}, {"pair": "W–W", "distance_Å": 6.03, "neighbours": 4, "spins": "opposed", "J_meV": 0.6}, {"pair": "W–W", "distance_Å": 7.14, "neighbours": 4, "spins": "parallel", "J_meV": -0.13}, {"pair": "W–W", "distance_Å": 7.42, "neighbours": 2, "spins": "parallel", "J_meV": -1.6}]}, "structure": {"cell": {"a": 8.933, "b": 8.111, "c": 3.71, "beta": 91.45}, "sites": [["W", "2a", 0, 0, 0], ["Br", "4i", 0.2046, 0, 0.5044], ["Cl", "4g", 0, 0.2858, 0]], "relaxed_in": "r²SCAN+U+rVV10 (U = 3 eV on W)", "starting_structure": "a calculated one, made by putting other elements into a structure from the Materials Project or the Crystallography Open Database and relaxing it with the learned potential PET-OMat"}, "ground_state": {"method": "r²SCAN+U+rVV10", "program": "dft", "energy_above_hull_meV_per_atom": 23, "magnetic_order": "antiferromagnetic"}, "notes_on_the_results": {"notes": ["They are fitted to E = −Σ J e·e over pairs of unit vectors, so a positive J favours parallel spins. There are 5 couplings, out to 7.4 Å, which take in those of longer bonds. Of the couplings, 1 is too small to tell from none, and taken as none. The fit misses the energies by 0.17 meV per spin, where those energies span 25 meV per spin. One of the orders lies 3.0 meV per spin below the calculated order.", "All of one atom's couplings add up to: W +16.8 meV. In such a sum each counts as positive where it favours this order. In the model, parallel spins lie 20 meV per spin above this order, with the structure held.", "Cooled in UppASD, the model ends in another collinear order, 2.9 meV per spin below this order. That gain is 25.9% of the cooled state's energy. In that state the W–W pairs at 6.03 Å that are opposed in this order have a mean cosine of +1.00, and the W–W pairs at 7.14 Å that are parallel in this order have a mean cosine of −1.00.", "In a classical Monte Carlo (UppASD) the cooled state orders at 34 K, against 88 K in mean field. Since that state isn't the collinear order that was calculated, neither of its temperatures is given as a value.", "The remaining notes are on the crystal's structure and ground state.", "The crystal's relaxation began in space group Immm with 10 atoms in the primitive cell, and didn't keep that symmetry.", "A U works against bonds between atoms of Mo or W, and favours moments in their place. In this crystal, atoms of Mo or W have moments, and their polyhedra share edges or faces. Not all such neighbours really bond. But if these do, their moments, their couplings and the gap may be false, and a form with shorter bonds may be more stable.", "The gap in r²SCAN+U+rVV10 may be too narrow, but a U on Mo or W can also open a gap in a crystal that is really a metal."]}, "run_times": {"this_property": ["r²SCAN+U+rVV10 single point, 2 runs (10 atoms, 36 k-points, spin-polarised): 16 to 29 s each on 4 vCPUs (Intel Xeon).", "r²SCAN+U+rVV10 single point, 12 runs (20 atoms, spin-polarised): from 7 s (18 k-points) to 18 s (24 k-points) on 16 vCPUs (Intel Xeon), summing to 2.4 min.", "UppASD, classical Heisenberg Monte Carlo temperature scan with the model's ground state (2 spins and 12 couplings per cell, supercells of some thousands of spins): 22 s on 16 vCPUs (AMD EPYC).", "Together these used 48 vCPU-minutes."]}}